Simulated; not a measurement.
{"material": "Fe(110) on AlN(10−10) (wurtzite structure)", "family": "metal films on covalent crystals", "design": {"metal": "Fe(110)", "substrate": "AlN(10-10)"}, "interface": "Fe(110) on AlN(10−10) (wurtzite structure)", "metal_structure": "bcc", "model": "A clean film on a clean face, at 0 K. It is strained to a common cell with at least six of its atoms to a layer, and never to a smaller one or a multiple of that, even where the two lattices match, so it usually meets the face at many different sites. The work of adhesion is the work to part them, or twice the metal's surface energy if that is less. The contact angle follows from it by the Young–Dupré equation.", "method": "r²SCAN+rVV10 with PAW at 450 eV, in the DFT code. The learned potential PET-MAD searched for the face's reconstruction and the film's placing, and DFT relaxed the lowest that it found, with the ceramic's lower half held and the film's outer layers rigid. There is no dipole correction. Each material's crystal and surface energy, and an insulator's band edges, were calculated once beforehand, and aren't among this design's timed runs.", "check_against_measurements": {"summary": "This method failed its check. The work of adhesion was compared with published wetting, mostly read at second hand. Nearly all is of liquid drops, whose works were divided by 0.78, the median ratio of the liquids' measured tensions to the calculated surface energies. On 27 pairs, changes were 0.65 J/m² off, where 0.45 was allowed and predicting none gives 0.61, and the values were 0.7 J/m² too high on average, perhaps because the measured faces were oxidised. Changes of metal on one crystal were 0.44 off, against 0.70, and changes of crystal 0.92, against 0.36. The angle was not scored, and the height and the barrier are unchecked. Only six of the listed crystals were compared, and no film of Sb, Bi or a compound.", "properties": {}}, "warnings": ["PET-MAD has no spin and distorts iron films, so this placing is little better than random. A defect left in the film can lower the work by about 0.25 J/m².", "The pair was screened for reactions by a potential with no spin, which can miss this metal's."], "work_of_adhesion_J_per_m2": 2.75, "work_to_part_J_per_m2": 2.75, "work_to_part_before_sides_relax_J_per_m2": 3.46, "work_to_part_by_PET_MAD_J_per_m2": 2.55, "given_back_as_sides_relax_J_per_m2": {"film": 0.16, "ceramic": 0.55}, "contact_angle_degrees": 92, "metal_surface_energy_J_per_m2": 2.84, "ceramic_surface_energy_mean_of_both_faces_J_per_m2": 2.61, "first_layer_above_highest_ceramic_atom_angstrom": 1.95, "first_layer_to_nearest_ceramic_atom": {"Fe–Al": {"least_angstrom": 2.39, "mean_angstrom": 2.68, "film_atoms": 11, "film_atoms_near_the_least": 5, "near_means_within_angstrom": 0.35}, "Fe–N": {"least_angstrom": 1.95, "mean_angstrom": 2.61, "film_atoms": 11, "film_atoms_near_the_least": 3, "near_means_within_angstrom": 0.35}}, "in_the_top_angstrom_of_a_cell_of_the_bare_face": "2 N and 2 Al", "area_angstrom2": 61.7, "film_principal_strains": [0.0062, -0.0323], "angle_as_laid_between_film_shortest_in_plane_bond_and_face_shortest_repeat_degrees": 21.8, "k_mesh": [4, 3, 1], "electron_barrier_with_HSE06_edges_eV": 2.84, "ceramic_HSE06_gap_on_its_mesh_eV": 5.63, "barrier_range_over_the_middle_atoms_eV": 0.49, "barrier_definition": "The bulk's HSE06 conduction edge, lined up on the electrostatic potential at the slab's middle atoms, less the slab's r²SCAN+rVV10 Fermi level. The range is the span of those atoms' line-ups. That span is between single sites of a thin, relaxed slab, and isn't the mean's error. In 173 test designs the innermost atoms alone moved the mean by at most about 0.25 eV.", "bulk_HSE06_and_r2SCAN_edges_seconds_on_16_CPUs": 20, "structure_relaxed_by_PET_MAD": {"cell_angstrom": [[6.206, 0.0, 0.0], [0.0, 9.945, 0.0], [0.0, 0.0, 27.606]], "elements": ["Al", "Al", "Al", "Al", "N", "N", "N", "N", "Al", "Al", "Al", "Al", "N", "N", "N", "N", "Al", "Al", "Al", "Al", "N", "N", "N", "N", "Al", "Al", "Al", "Al", "N", "N", "N", "N", "Al", "Al", "Al", "Al", "N", "N", "N", "N", "Al", "Al", "Al", "Al", "N", "N", "N", "N", "Al", "Al", "Al", "Al", "N", "N", "N", "N", "Al", "Al", "Al", "Al", "N", "N", "N", "N", "Fe", "Fe", "Fe", "Fe", "Fe", "Fe", "Fe", "Fe", "Fe", "Fe", "Fe", "Fe", "Fe", "Fe", "Fe", "Fe", "Fe", "Fe", "Fe", "Fe", "Fe", "Fe", "Fe", "Fe", "Fe", "Fe", "Fe", "Fe", "Fe", "Fe", "Fe", "Fe", "Fe", "Fe", "Fe", "Fe", "Fe", "Fe", "Fe", "Fe", "Fe", "Fe", "Fe", "Fe"], "positions_angstrom": [[0.0, 5.099, 5.695], [0.0, 0.127, 5.695], [3.103, 5.099, 5.695], [3.103, 0.127, 5.695], [0.0, 1.876, 5.5], [0.0, 6.848, 5.5], [3.103, 1.876, 5.5], [3.103, 6.848, 5.5], [1.552, 2.459, 6.265], [1.552, 7.432, 6.265], [4.654, 2.459, 6.265], [4.654, 7.432, 6.265], [1.552, 4.358, 6.333], [1.552, 9.331, 6.333], [4.655, 4.358, 6.333], [4.655, 9.331, 6.333], [1.552, 4.988, 8.169], [1.552, 0.015, 8.169], [4.654, 4.988, 8.169], [4.654, 0.015, 8.169], [1.551, 1.901, 8.143], [1.551, 6.874, 8.143], [4.654, 1.901, 8.143], [4.654, 6.874, 8.143], [0.0, 2.483, 9.022], [0.0, 7.455, 9.022], [3.103, 2.483, 9.022], [3.103, 7.455, 9.022], [0.0, 4.38, 9.022], [0.0, 9.353, 9.022], [3.103, 4.38, 9.022], [3.103, 9.353, 9.022], [0.002, 4.969, 10.833], [-0.002, 9.95, 10.843], [3.105, 4.976, 10.821], [3.102, 9.948, 10.841], [0.001, 1.897, 10.824], [-0.001, 6.87, 10.813], [3.104, 1.892, 10.82], [3.106, 6.874, 10.811], [1.556, 2.488, 11.694], [1.551, 7.468, 11.666], [4.653, 2.487, 11.69], [4.655, 7.466, 11.674], [1.568, 4.381, 11.735], [1.551, 9.362, 11.775], [4.644, 4.382, 11.735], [4.651, 9.359, 11.777], [1.561, 4.958, 13.54], [1.549, 9.944, 13.595], [4.654, 4.962, 13.539], [4.659, 9.949, 13.596], [1.555, 1.885, 13.492], [1.554, 6.851, 13.434], [4.648, 1.882, 13.487], [4.656, 6.849, 13.455], [-0.004, 2.502, 14.378], [0.004, 7.43, 14.327], [3.107, 2.46, 14.396], [3.098, 7.38, 14.324], [0.005, 4.369, 14.329], [-0.001, 9.343, 14.514], [3.117, 4.399, 14.544], [3.101, 9.326, 14.57], [3.352, 10.555, 16.247], [5.458, 11.832, 16.677], [3.788, 13.686, 16.452], [7.813, 12.378, 16.503], [6.285, 14.426, 16.262], [4.636, 16.429, 16.428], [8.66, 15.561, 16.234], [6.868, 16.912, 16.589], [5.266, 18.792, 16.293], [9.067, 18.206, 16.477], [7.209, 10.036, 16.432], [2.539, 9.715, 18.236], [4.79, 10.246, 18.193], [3.245, 12.134, 18.169], [7.05, 11.376, 18.31], [5.408, 13.395, 18.225], [3.714, 15.14, 18.22], [7.743, 14.134, 18.14], [5.978, 15.775, 18.248], [4.314, 17.747, 18.248], [8.3, 16.801, 18.306], [6.576, 18.608, 18.217], [3.513, 10.787, 20.088], [5.77, 11.691, 20.088], [4.077, 13.499, 20.088], [8.027, 12.595, 20.088], [6.334, 14.404, 20.088], [4.642, 16.212, 20.088], [8.591, 15.308, 20.088], [6.898, 17.116, 20.088], [5.206, 18.924, 20.088], [9.155, 18.02, 20.088], [7.462, 9.883, 20.088], [3.231, 9.431, 22.106], [5.488, 10.335, 22.106], [3.795, 12.143, 22.106], [7.744, 11.239, 22.106], [6.052, 13.047, 22.106], [4.36, 14.856, 22.106], [8.309, 13.951, 22.106], [6.616, 15.76, 22.106], [4.924, 17.568, 22.106], [8.873, 16.664, 22.106], [7.18, 18.472, 22.106]]}, "structure_relaxed_by_DFT": {"cell_angstrom": [[6.206, 0.0, 0.0], [0.0, 9.945, 0.0], [0.0, 0.0, 27.606]], "elements": ["Al", "Al", "Al", "Al", "N", "N", "N", "N", "Al", "Al", "Al", "Al", "N", "N", "N", "N", "Al", "Al", "Al", "Al", "N", "N", "N", "N", "Al", "Al", "Al", "Al", "N", "N", "N", "N", "Al", "Al", "Al", "Al", "N", "N", "N", "N", "Al", "Al", "Al", "Al", "N", "N", "N", "N", "Al", "Al", "Al", "Al", "N", "N", "N", "N", "Al", "Al", "Al", "Al", "N", "N", "N", "N", "Fe", "Fe", "Fe", "Fe", "Fe", "Fe", "Fe", "Fe", "Fe", "Fe", "Fe", "Fe", "Fe", "Fe", "Fe", "Fe", "Fe", "Fe", "Fe", "Fe", "Fe", "Fe", "Fe", "Fe", "Fe", "Fe", "Fe", "Fe", "Fe", "Fe", "Fe", "Fe", "Fe", "Fe", "Fe", "Fe", "Fe", "Fe", "Fe", "Fe", "Fe", "Fe", "Fe", "Fe"], "positions_angstrom": [[0.0, 5.099, 5.695], [0.0, 0.127, 5.695], [3.103, 5.099, 5.695], [3.103, 0.127, 5.695], [0.0, 1.876, 5.5], [0.0, 6.848, 5.5], [3.103, 1.876, 5.5], [3.103, 6.848, 5.5], [1.552, 2.459, 6.265], [1.552, 7.432, 6.265], [4.654, 2.459, 6.265], [4.654, 7.432, 6.265], [1.552, 4.358, 6.333], [1.552, 9.331, 6.333], [4.655, 4.358, 6.333], [4.655, 9.331, 6.333], [1.552, 4.988, 8.169], [1.552, 0.015, 8.169], [4.654, 4.988, 8.169], [4.654, 0.015, 8.169], [1.551, 1.901, 8.143], [1.551, 6.874, 8.143], [4.654, 1.901, 8.143], [4.654, 6.874, 8.143], [0.0, 2.483, 9.022], [0.0, 7.455, 9.022], [3.103, 2.483, 9.022], [3.103, 7.455, 9.022], [0.0, 4.38, 9.022], [0.0, 9.353, 9.022], [3.103, 4.38, 9.022], [3.103, 9.353, 9.022], [-0.004, 4.976, 10.831], [-0.006, 9.946, 10.842], [3.104, 4.979, 10.822], [3.103, 9.947, 10.837], [-0.002, 1.896, 10.816], [-0.006, 6.874, 10.819], [3.104, 1.896, 10.817], [3.102, 6.876, 10.819], [1.55, 2.49, 11.688], [1.546, 7.463, 11.694], [4.655, 2.488, 11.696], [4.652, 7.463, 11.705], [1.557, 4.384, 11.715], [1.552, 9.358, 11.747], [4.646, 4.385, 11.726], [4.646, 9.359, 11.759], [1.559, 4.968, 13.522], [1.546, 9.94, 13.563], [4.64, 4.972, 13.541], [4.646, 9.949, 13.587], [1.548, 1.886, 13.465], [1.546, 6.86, 13.466], [4.652, 1.885, 13.48], [4.648, 6.86, 13.488], [0.004, 2.49, 14.38], [0.002, 7.443, 14.404], [3.094, 2.48, 14.349], [3.09, 7.431, 14.363], [0.002, 4.367, 14.338], [-0.008, 9.346, 14.457], [3.097, 4.39, 14.472], [3.089, 9.361, 14.563], [3.288, 10.774, 16.449], [5.521, 11.7, 16.705], [3.862, 13.508, 16.496], [7.795, 12.544, 16.642], [6.195, 14.444, 16.279], [4.569, 16.323, 16.559], [8.537, 15.374, 16.382], [6.818, 17.099, 16.78], [5.073, 18.914, 16.399], [8.992, 18.078, 16.632], [7.206, 9.893, 16.354], [3.056, 9.474, 18.584], [5.296, 10.323, 18.59], [3.611, 12.158, 18.565], [7.546, 11.236, 18.582], [5.874, 13.104, 18.584], [4.186, 14.88, 18.548], [8.146, 13.981, 18.553], [6.438, 15.737, 18.602], [4.76, 17.608, 18.596], [8.713, 16.662, 18.593], [7.026, 18.519, 18.613], [3.322, 10.81, 20.632], [5.578, 11.715, 20.632], [3.886, 13.523, 20.632], [7.835, 12.619, 20.632], [6.142, 14.427, 20.632], [4.45, 16.235, 20.632], [8.399, 15.331, 20.632], [6.707, 17.139, 20.632], [5.014, 18.948, 20.632], [8.963, 18.043, 20.632], [7.271, 9.906, 20.632], [3.04, 9.454, 22.65], [5.296, 10.358, 22.65], [3.604, 12.167, 22.65], [7.553, 11.262, 22.65], [5.86, 13.071, 22.65], [4.168, 14.879, 22.65], [8.117, 13.975, 22.65], [6.425, 15.783, 22.65], [4.732, 17.591, 22.65], [8.681, 16.687, 22.65], [6.989, 18.496, 22.65]]}, "notes_on_the_results": {"warnings": ["The ceramic's top, from which the height is taken, is at its highest N, and 0.21 Å above the bare face's. Of the atoms in its outer 1 Å, 3 of 8 N have risen by 0.10 to 0.21 Å and 4 of 8 Al have risen by 0.19 to 0.25 Å. The rest have kept their heights within 0.1 Å."]}, "run_times": ["search of a film's placings with PET-MAD (108 atoms): 66 s on 16 vCPUs (Intel Xeon).", "r²SCAN+rVV10 relaxation of a slab (108 atoms): 669 s on 60 vCPUs (Intel Xeon).", "r²SCAN+rVV10 relaxation of a slab, 5 runs (44 to 64 atoms): 41 to 446 s each on 16 vCPUs (AMD EPYC, Intel Xeon).", "r²SCAN+rVV10 levels of a slab (108 atoms): 217 s on 60 vCPUs (Intel Xeon)."]}